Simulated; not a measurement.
{"formula": "Tl3BSe3", "space_group": "P2_1/m", "property": "Bader charges", "method": {"name": "r²SCAN+rVV10, with Bader's analysis of the density", "program": "our DFT code", "known_error": "In our tests on over 100 crystals, our DFT code's and VASP's mean charges of an element differed by 0.01 e in the median, and by about 0.3 e at most, in perchlorates, where our DFT code's match a calculation with all the electrons."}, "notes": ["A Bader charge is not an oxidation state: in a salt it's usually smaller, and in an alloy it also counts how the atoms share the space.", "Our own script averages the atoms' charges, and gives any maximum of the density on a bond between two like atoms of a non-metal or metalloid to those atoms.", "The values leave out spin–orbit coupling.", "The remaining notes are on the crystal's structure and ground state.", "Without spin–orbit coupling, a narrow gap in r²SCAN+rVV10 of a compound of Sb, Te, Hg or Tl can be too wide as well as too narrow.", "With spin–orbit coupling a gap in r²SCAN+rVV10 is usually too narrow, so it needn't be nearer the real one than the gap without."], "structure": {"cell": {"a": 5.546, "b": 10.098, "c": 6.832, "beta": 97.01}, "sites": [["Tl", "2e", 0.1921, 0.25, 0.0201], ["Tl", "4f", 0.2679, 0.5571, 0.6672], ["B", "2e", 0.6071, 0.25, 0.7389], ["Se", "2e", 0.3106, 0.25, 0.5519], ["Se", "4f", 0.2456, 0.5822, 0.1669]], "relaxed_in": "r²SCAN+rVV10", "starting_structure": "a measured one from the Crystallography Open Database"}, "values": {"mean_charges_e": {"Tl": 0.54, "B": 0.91, "Se": -0.85}, "mean_basin_volumes_Å3": {"Tl": 30.1, "B": 7.5, "Se": 30.7}}, "ground_state": {"method": "r²SCAN+rVV10", "program": "our DFT code", "energy_above_hull_meV_per_atom": 0, "magnetic_order": "none"}, "run_times": {"this_property": ["Our DFT code, r²SCAN+rVV10 single point with Bader charges (14 atoms, 108 k-points): 13 s on 16 vCPUs (AMD EPYC)."]}}